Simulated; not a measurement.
{"material": "amorphous Ta₈₉Sc₁₁ oxide", "nominal_atomic_percent": {"O": 70.5, "Sc": 3.24, "Ta": 26.25}, "how_its_cells_were_made": "The learned potential PET-MAD-S 1.6 cooled 6 melts of about 102 atoms (starting temperature 4100 to 4400 K) at 91 to 97 K/ps, with its pressure corrected to DFT's, to 45% of their starting temperature, and then to 300 K in a few ps. VASP, in r²SCAN+rVV10 without spin, then relaxed each glass's atoms and volume at 0 K. Springs kept the hot anions from pairing. So fast a quench leaves more disorder than a real glass has, and the composition may really crystallise or unmix.", "cell": "Number 2 of 6. One cell's values scatter about the glass's.", "atoms_in_the_cell": {"O": 71, "Sc": 4, "Ta": 26}, "structure": {"method": "A learned potential's quench, last relaxed in r²SCAN+rVV10 by our DFT code.", "cubic_cell_side_angstrom": 11.22, "positions_angstrom": {"O": [[7.91, 7.93, 10.04], [1.83, 6.48, 10.1], [8.83, 4.16, 2.0], [2.21, 7.73, 7.41], [10.25, 0.45, 3.06], [3.28, 9.12, 3.14], [8.44, 2.13, 7.51], [8.74, 4.05, 4.38], [3.59, 10.94, 1.02], [0.81, 0.51, 5.39], [5.74, 0.61, 8.32], [5.4, 5.5, 0.23], [10.99, 4.23, 5.37], [4.3, 9.42, 7.88], [6.89, 9.99, 6.65], [7.63, 1.59, 3.02], [6.32, 9.1, 3.21], [6.73, 6.02, 7.73], [10.18, 8.3, 3.13], [6.09, 4.62, 2.58], [4.25, 3.36, 1.64], [10.98, 3.98, 0.24], [9.5, 1.86, 5.01], [5.84, 1.33, 5.67], [7.17, 3.1, 0.41], [9.18, 5.02, 7.42], [6.74, 5.81, 4.83], [9.4, 11.13, 6.8], [8.41, 5.06, 10.22], [10.34, 9.08, 11.07], [10.33, 6.45, 9.17], [7.9, 6.93, 2.47], [0.03, 0.46, 11.14], [9.41, 10.65, 9.37], [1.14, 5.42, 7.35], [1.4, 7.89, 1.76], [4.66, 4.05, 4.61], [1.26, 10.57, 2.12], [10.84, 2.43, 7.28], [5.7, 0.51, 2.25], [5.19, 1.69, 0.18], [8.33, 10.41, 4.32], [2.32, 4.49, 3.68], [4.95, 7.89, 5.82], [9.45, 2.3, 9.83], [7.46, 11.21, 11.02], [4.86, 3.38, 6.96], [3.83, 7.93, 0.55], [4.85, 10.33, 4.95], [2.81, 5.45, 1.38], [3.57, 4.26, 10.25], [11.16, 5.6, 2.5], [11.21, 2.7, 2.67], [4.4, 6.92, 9.25], [2.04, 1.94, 1.43], [3.8, 1.61, 3.7], [8.3, 9.5, 1.45], [4.46, 6.69, 3.35], [0.5, 0.37, 8.52], [1.28, 6.66, 4.78], [8.17, 7.95, 5.0], [2.31, 3.09, 5.99], [4.02, 5.75, 6.68], [10.41, 9.39, 5.48], [0.29, 8.73, 8.58], [8.81, 7.94, 7.64], [3.46, 0.86, 6.67], [7.23, 3.73, 6.3], [6.13, 3.51, 9.27], [9.17, 1.83, 1.16], [1.85, 9.6, 10.72]], "Sc": [[1.47, 1.42, 6.96], [6.44, 2.34, 7.7], [1.15, 4.15, 1.72], [6.48, 0.1, 4.11]], "Ta": [[9.34, 2.53, 3.13], [1.44, 4.85, 5.56], [0.28, 10.08, 9.87], [8.54, 9.52, 10.78], [4.06, 4.92, 2.89], [3.68, 6.2, 10.89], [0.4, 0.87, 1.66], [7.09, 1.3, 1.06], [9.25, 3.53, 6.32], [3.94, 1.43, 1.79], [4.13, 2.35, 5.47], [8.3, 8.69, 3.17], [0.84, 6.85, 8.61], [8.43, 6.35, 8.78], [4.0, 7.51, 7.51], [5.25, 3.66, 10.85], [0.45, 7.19, 3.15], [10.32, 11.22, 4.97], [2.7, 9.29, 1.26], [5.83, 5.07, 6.32], [7.62, 5.26, 3.22], [8.6, 9.2, 6.32], [9.83, 1.12, 8.38], [9.2, 3.6, 11.21], [4.77, 8.53, 4.07], [5.12, 10.79, 6.94]]}}, "density": {"method": "The volume that VASP's r²SCAN+rVV10 gave after the learned potential's quench.", "known_error": "It was 4% from the measured density (root mean square) in 45 oxide glasses and dense films.", "g_per_cm3": 7.08}, "thermal_conductivity": {"method": "Calculated by the harmonic theory of Allen and Feldman, in r²SCAN+rVV10 without spin, by our plane-wave PAW DFT code. That relaxed the cell's atoms again at its volume, to 0.003 eV/Å, and found its force constants by perturbation theory, at 500 eV and Γ. They were interpolated to 4×4×4 wavevectors, with the long-ranged forces of the Born charges. A mode's diffusivity sums its couplings to the others by the heat flux, and we gave that sum's delta function a Gaussian's standard deviation of 1.1 meV, which is four spacings of the lower half of the modes. The modes have Bose–Einstein statistics, and the structure is frozen at every temperature. Anharmonicity, the long free paths of sound waves, any electrons' heat and a film's interfaces are left out.", "known_error": "It usually reads low, and it failed its check on films. For about 55 bulk oxide glasses at room temperature, it gave a median 0.8 of the measured value, and 0.65 to 1.1 for eight in ten. About a quarter of those were measured as diffusivities, which we multiplied by our own heat capacities. For 19 oxide and nitride films the median was 0.8 too, but that range was 0.5 to 1.6, and it predicted the changes between one laboratory's films no better than assuming none. In–Zn and In–Ga–Zn oxides read 0.45 to 0.75, and no oxide of Hf or Zr could be checked. Other temperatures are nearly unchecked, and the cold values can be much lower still, as Si₃N₄'s was at 100 K.", "at_300_k_w_per_m_k": 0.681, "along_x_y_and_z_at_300_k_w_per_m_k": [0.664, 0.708, 0.671], "by_temperature_w_per_m_k": {"100 K": 0.343, "150 K": 0.469, "200 K": 0.562, "250 K": 0.63, "300 K": 0.681, "400 K": 0.747, "500 K": 0.786, "600 K": 0.81}}, "dielectric_response": {"method": "Perturbation theory in r²SCAN+rVV10 by our DFT code, on a shifted 2×2×2 mesh, with the ions' part from the harmonic modes at Γ. One soft mode can dominate that part in a cell.", "known_error": "These weren't themselves checked against measurements. In 356 oxide cells both constants were a median 2% above those of a method in VASP, whose static constant erred by about 25% against measured oxides. That one was 1.6 to 1.8 times too high for five of nine films with much La or Zr, and only 0.4 to 0.6 of the four highest measured constants, those of Nb₂O₅, SrTa₂O₆, LaLuO₃ and a bismuth borate.", "electronic_dielectric_constant": 4.23, "static_dielectric_constant": 19.3, "mean_born_charges_e": {"O": -2.5, "Sc": 4.0, "Ta": 6.22}}, "run_times": ["r²SCAN+rVV10 relaxation, perturbation theory with a field and Allen–Feldman sums in our DFT code (101 atoms): 557 s on 16 vCPUs (AMD EPYC)."]}